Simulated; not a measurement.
{"formula": "Ba3Cu2As4", "space_group": "C2/m", "property": "relaxed structure and formation energy", "method": {"name": "r²SCAN+rVV10", "program": "dft"}, "notes": ["A learned potential took the relaxation's first steps, and DFT finished it. No distortion of lower symmetry was looked for, except any that an order of spins or orbitals brings, so the crystal may be unstable against one.", "The hull is built from a list of measured and predicted phases of these elements, in the same method. Most of those were relaxed by a learned potential and then loosely by DFT, which in a few left the potential's cell as it was.", "In our tests the cohesive energies of 22 transition metals missed by 0.4 eV per atom on average, and a compound carries its elements' errors in proportion.", "A label such as Ba1 counts that element's sites, in the structure's order.", "The formation energy is relative to bcc Ba, fcc Cu and grey As.", "Our list of phases has no other structure of this formula, so none was compared."], "caution": "Some of these results are doubtful; see the notes after them.", "values": {"formation_energy_eV_per_atom": -0.939, "energy_above_hull_meV_per_atom": 14, "cohesive_energy_eV_per_atom": 3.96, "band_gap_eV": 0.0, "states_at_fermi_level_per_eV_per_atom": 0.04, "unenhanced_sommerfeld_coefficient_mJ_per_K2_per_mol_of_atoms": 0.1, "density_g_per_cm3": 5.9, "volume_Å3_per_atom": 26.24, "magnetic_order": "none", "dimensions_of_bonding": 3, "is_polar": false, "nearest_neighbours_Å": {"Cu–As": 2.37, "Ba–As": 3.26}, "neighbours": {"Ba1": "8 As (2 at 3.26, 4 at 3.43 and 2 at 3.53 Å) and 4 Cu at 3.45 Å", "Ba2": "8 As at 3.35 to 3.69 Å and 4 Cu (1 at 3.49, 2 at 3.50 and 1 at 3.51 Å)", "Cu": "3 As (2 at 2.37 and 1 at 2.38 Å) [CuAs₃ trigonal plane]", "As1": "2 Cu at 2.37 Å (129° apart) and 6 Ba at 3.26 to 3.50 Å", "As2": "1 Cu at 2.38 Å, 2 As at 2.57 Å and 6 Ba at 3.43 to 3.69 Å"}, "lowest_mixture_of_other_formulas": [{"formula": "BaCuAs", "space_group": "P6_3/mmc", "share_of_atoms": 0.381, "formation_energy_eV_per_atom": -0.912, "structure_is_from": "the Materials Project"}, {"formula": "Ba3As4", "space_group": "Fdd2", "share_of_atoms": 0.333, "formation_energy_eV_per_atom": -1.213, "structure_is_by_analogy": true}, {"formula": "Ba2Cu3As4", "space_group": "Ibam", "share_of_atoms": 0.286, "formation_energy_eV_per_atom": -0.704, "structure_is_by_analogy": true}], "energy_above_that_mixture_meV_per_atom": 14}, "structure": {"cell": {"a": 12.22, "b": 4.283, "c": 9.177, "beta": 100.45}, "sites": [["Ba", "2a", 0, 0, 0], ["Ba", "4i", 0.3614, 0, 0.3449], ["Cu", "4i", 0.3683, 0, 0.729], ["As", "4i", 0.0895, 0, 0.3575], ["As", "4i", 0.277, 0, 0.9374]], "relaxed_in": "r²SCAN+rVV10", "before_relaxation": {"source": "a calculated one from the Alexandria database", "space_group": "C2/m", "cell": {"a": 12.348, "b": 4.365, "c": 9.26, "beta": 99.93}, "sites": [["Ba", "2a", 0, 0, 0], ["Ba", "4i", 0.3584, 0, 0.3436], ["Cu", "4i", 0.3706, 0, 0.7293], ["As", "4i", 0.0865, 0, 0.358], ["As", "4i", 0.2782, 0, 0.9401]]}}, "notes_on_the_results": {"notes": ["The states at the Fermi level are averaged over about 0.1 eV. Its bands overlap so little that this average may be what gives it most of them, so they and the Sommerfeld coefficient are only rough.", "Through its 8 As, Ba1 shares faces with 6 Ba, edges with 6 Ba and 4 Cu, and corners with 8 Ba and 2 Cu. Through its 8 As, Ba2 shares faces with 6 Ba, edges with 6 Ba and 4 Cu, and corners with 8 Ba and 5 Cu. Through its 3 As, Cu shares edges with 6 Ba, and corners with 6 Ba and 2 Cu (Cu–As–Cu 129°).", "The relaxed crystal is itself among the listed phases, one from Alexandria.", "No moments survive from a start with parallel spins.", "It has no gap, as the valence and conduction bands overlap, by at least 0.09 eV.", "Its bands, in r²SCAN+rVV10, touch or overlap only slightly, and that functional can close a real gap."], "on_the_method": {"known_error": "On compounds with a large volume per atom in our tests, it missed measured formation enthalpies by 0.06 eV per atom and volumes by 1.7% on average. Its competing phases and elements may have used any of our builds. Put on one zero, their energies agreed within 0.13 meV per atom in nine of ten, but about one magnetic run in fifty ended in another state."}}, "run_times": {"relaxation_and_ground_state": ["The learned potential PET-MAD, first guess at the structure, which DFT may not use (9 atoms): 9 s on 4 vCPUs (AMD EPYC).", "r²SCAN+rVV10 single point, 2 runs (9 atoms): 15 s (48 k-points, spin-polarised) and 17 s (162 k-points, light settings) on 4 vCPUs (AMD EPYC).", "r²SCAN+rVV10 single point, 2 runs (9 atoms): 11 s (400 k-points) and 11 s (162 k-points, spin-polarised, light settings) on 16 vCPUs (AMD EPYC).", "r²SCAN+rVV10 relaxation (9 atoms, 180 k-points, 6 steps): 22 s on 16 vCPUs (AMD EPYC).", "r²SCAN+rVV10 single point with band energies, 3 runs (9 atoms, 200 k-points): from 10 s (bands at 45 k-points) to 21 s (bands at 264 k-points) on 16 vCPUs (AMD EPYC), summing to 43 s.", "Together these used 26 vCPU-minutes."]}}